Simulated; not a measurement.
{"material": "amorphous Zr₇₆Si₂₄ oxynitride with 32% N", "nominal_atomic_percent": {"N": 20.25, "O": 43.04, "Si": 8.81, "Zr": 27.9}, "how_its_cells_were_made": "The learned potential PET-MAD-S 1.6 cooled 6 melts of about 98 atoms (starting temperature 3800 to 4400 K) at 83 to 260 K/ps, with its pressure corrected to DFT's, to 45% of their starting temperature, and then to 300 K in a few ps. VASP, in r²SCAN+rVV10 without spin, then relaxed each glass's atoms and volume at 0 K. Springs kept the hot anions from pairing. So fast a quench leaves more disorder than a real glass has, and the composition may really crystallise or unmix.", "cell": "Number 3 of 6. One cell's values scatter about the glass's.", "atoms_in_the_cell": {"N": 20, "O": 44, "Si": 9, "Zr": 28}, "structure": {"method": "A learned potential's quench, last relaxed in r²SCAN+rVV10 by our DFT code.", "cubic_cell_side_angstrom": 10.716, "positions_angstrom": {"N": [[10.25, 9.49, 3.95], [6.76, 0.03, 5.17], [2.23, 0.75, 7.49], [4.63, 6.7, 8.8], [8.4, 2.76, 5.91], [4.12, 4.13, 9.24], [6.51, 4.05, 1.88], [9.01, 6.94, 3.51], [9.22, 4.09, 3.75], [3.73, 4.99, 1.21], [9.43, 8.19, 10.56], [1.68, 7.68, 10.29], [1.43, 0.81, 3.43], [6.31, 4.68, 7.48], [10.23, 10.54, 1.56], [8.65, 0.79, 7.81], [4.51, 3.91, 3.89], [9.07, 1.18, 3.8], [2.51, 9.75, 1.5], [9.96, 2.35, 0.11]], "O": [[1.0, 8.03, 5.81], [8.46, 0.0, 10.32], [1.29, 4.85, 0.31], [3.02, 7.57, 4.09], [0.01, 8.48, 8.28], [3.8, 5.54, 5.61], [7.64, 7.33, 8.57], [1.4, 2.77, 9.03], [7.52, 9.33, 2.54], [9.12, 6.03, 6.39], [4.07, 7.76, 0.57], [0.62, 7.47, 2.42], [2.44, 2.58, 1.08], [6.76, 5.35, 4.91], [0.14, 0.16, 9.51], [1.84, 5.66, 8.17], [7.28, 7.12, 1.25], [8.55, 4.3, 9.62], [10.24, 6.11, 9.45], [5.87, 1.98, 7.1], [0.6, 5.64, 5.01], [8.63, 8.89, 6.49], [0.73, 2.63, 5.89], [4.75, 10.23, 6.82], [6.78, 2.44, 3.92], [3.31, 3.05, 6.69], [3.2, 8.11, 6.97], [5.45, 6.78, 3.12], [6.53, 9.7, 9.03], [4.42, 1.42, 5.06], [6.83, 2.54, 9.9], [4.97, 9.56, 3.37], [7.39, 1.4, 1.42], [5.54, 10.21, 1.06], [0.11, 10.67, 6.43], [5.77, 7.87, 6.34], [4.91, 1.84, 2.24], [4.48, 1.57, 10.14], [2.62, 9.96, 5.18], [9.92, 3.4, 7.83], [6.27, 5.19, 10.21], [1.75, 4.62, 2.87], [9.14, 5.15, 1.27], [3.41, 9.49, 9.41]], "Si": [[8.42, 2.68, 4.24], [5.54, 0.73, 6.07], [2.84, 8.82, 0.11], [2.27, 4.15, 1.4], [10.43, 0.36, 3.17], [5.4, 5.21, 8.81], [5.63, 3.13, 2.98], [0.11, 7.64, 9.71], [9.95, 0.63, 0.1]], "Zr": [[8.21, 6.31, 10.24], [2.96, 0.9, 2.06], [8.18, 3.22, 0.7], [7.36, 5.72, 3.02], [4.94, 8.63, 8.27], [8.65, 9.34, 8.71], [8.76, 0.19, 5.78], [9.33, 8.58, 1.97], [3.26, 2.23, 8.59], [7.14, 6.38, 6.63], [7.83, 2.77, 7.89], [10.08, 4.16, 5.85], [2.16, 6.35, 6.38], [5.02, 3.51, 0.26], [4.4, 8.81, 5.15], [0.15, 1.45, 7.89], [6.43, 0.55, 10.39], [10.65, 4.07, 9.7], [2.33, 1.4, 5.52], [10.51, 5.55, 2.85], [9.82, 7.75, 5.28], [1.6, 9.01, 3.4], [3.72, 5.68, 3.36], [1.65, 9.47, 7.25], [4.98, 3.79, 5.89], [3.02, 6.04, 9.97], [5.68, 8.31, 1.75], [6.62, 0.31, 3.05]]}}, "density": {"method": "The volume that VASP's r²SCAN+rVV10 gave after the learned potential's quench.", "known_error": "It was 4% from the measured density (root mean square) in 45 oxide glasses and dense films.", "g_per_cm3": 5.12}, "thermal_conductivity": {"method": "Calculated by the harmonic theory of Allen and Feldman, in r²SCAN+rVV10 without spin, by our plane-wave PAW DFT code. That relaxed the cell's atoms again at its volume, to 0.003 eV/Å, and found its force constants by perturbation theory, at 500 eV and Γ. They were interpolated to 4×4×4 wavevectors, with the long-ranged forces of the Born charges. A mode's diffusivity sums its couplings to the others by the heat flux, and we gave that sum's delta function a Gaussian's standard deviation of 1.2 meV, which is four spacings of the lower half of the modes. The modes have Bose–Einstein statistics, and the structure is frozen at every temperature. Anharmonicity, the long free paths of sound waves, any electrons' heat and a film's interfaces are left out.", "known_error": "It usually reads low, and it failed its check on films. For about 55 bulk oxide glasses at room temperature, it gave a median 0.8 of the measured value, and 0.65 to 1.1 for eight in ten. About a quarter of those were measured as diffusivities, which we multiplied by our own heat capacities. For 19 oxide and nitride films the median was 0.8 too, but that range was 0.5 to 1.6, and it predicted the changes between one laboratory's films no better than assuming none. In–Zn and In–Ga–Zn oxides read 0.45 to 0.75, and no oxide of Hf or Zr could be checked. Other temperatures are nearly unchecked, and the cold values can be much lower still, as Si₃N₄'s was at 100 K.", "at_300_k_w_per_m_k": 1.01, "along_x_y_and_z_at_300_k_w_per_m_k": [1.01, 1.04, 0.973], "by_temperature_w_per_m_k": {"100 K": 0.482, "150 K": 0.685, "200 K": 0.831, "250 K": 0.934, "300 K": 1.01, "400 K": 1.1, "500 K": 1.15, "600 K": 1.18}}, "dielectric_response": {"method": "Perturbation theory in r²SCAN+rVV10 by our DFT code, on a shifted 2×2×2 mesh, with the ions' part from the harmonic modes at Γ. One soft mode can dominate that part in a cell.", "known_error": "These weren't themselves checked against measurements. In 356 oxide cells both constants were a median 2% above those of a method in VASP, whose static constant erred by about 25% against measured oxides. That one was 1.6 to 1.8 times too high for five of nine films with much La or Zr, and only 0.4 to 0.6 of the four highest measured constants, those of Nb₂O₅, SrTa₂O₆, LaLuO₃ and a bismuth borate.", "electronic_dielectric_constant": 5.26, "static_dielectric_constant": 26.0, "mean_born_charges_e": {"N": -3.03, "O": -2.59, "Si": 3.47, "Zr": 5.12}}, "notes_on_the_results": {"remarks": ["1 of the 6 melts showed Bragg peaks at first, and ended amorphous only when cooled again, faster."]}, "run_times": ["r²SCAN+rVV10 relaxation, perturbation theory with a field and Allen–Feldman sums in our DFT code (101 atoms): 465 s on 16 vCPUs (AMD EPYC)."]}